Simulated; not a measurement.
{"formula": "RbSn2Cl5", "space_group": "I4/mcm", "property": "infrared spectrum", "method": {"name": "r²SCAN+rVV10, from the harmonic vibrations at Γ and the Born charges, with the response to a field in r²SCAN", "program": "dft", "known_error": "In our tests of r²SCAN on 200 measured infrared and Raman lines of 41 crystals, half of the frequencies were within 1.6% and nine in ten within 7%, soft ones worst, but no intensity was compared with a measurement."}, "notes": ["By symmetry, the optical modes are 3A1g + 2B1g + 3B2g + 5Eg, seen in Raman spectra alone; 4A2u + 7Eu, seen in infrared spectra alone; and 2A1u + 3A2g + 3B1u + B2u, seen in neither.", "Only a few kinds of bond are examined in naming a mode's motion, so it may also stretch others.", "The lines are at their harmonic, transverse frequencies, and a negative one is imaginary. Stability away from Γ wasn't calculated. Intensities are areas, averaged over directions and for a mole of the formula as it's written. A relative one has the largest as 100, and is null where symmetry forbids the line. Brackets give the direction of the field that is absorbed. Only the main shares of the kinetic energy are given.", "The values leave out spin–orbit coupling.", "The remaining notes are on the crystal's structure and ground state.", "The gap of a halide in r²SCAN+rVV10 is typically 25 to 35% too narrow, by our tests."], "caution": "Some of these results are doubtful; see the notes after them.", "values": {"infrared_active_lines": 11, "strongest_line_cm-1": null, "its_intensity_km_per_mol": null, "total_intensity_km_per_mol": 1764, "highest_polar_longitudinal_frequency_cm-1": 264, "lines": [{"frequency_cm-1": -14, "symmetry": "Eu (⊥ c)", "relative_intensity": 100, "raman_active": false, "kinetic_energy": "Sn 57%, Cl 37%", "motion": "stretches Sn–Cl"}, {"frequency_cm-1": 41, "symmetry": "B1g", "relative_intensity": null, "raman_active": true, "kinetic_energy": "Sn 99%"}, {"frequency_cm-1": 46, "symmetry": "Eg", "relative_intensity": null, "raman_active": true, "kinetic_energy": "Sn 57%, Rb 32%"}, {"frequency_cm-1": 52, "symmetry": "B1u", "relative_intensity": null, "raman_active": false, "kinetic_energy": "Sn 90%"}, {"frequency_cm-1": 55, "symmetry": "Eu (⊥ c)", "relative_intensity": 1, "raman_active": false, "kinetic_energy": "Sn 47%, Rb 32%, Cl 21%"}, {"frequency_cm-1": 59, "symmetry": "A2g", "relative_intensity": null, "raman_active": false, "kinetic_energy": "Rb 67%, Sn 17%, Cl 15%"}, {"frequency_cm-1": 61, "symmetry": "A1g", "relative_intensity": null, "raman_active": true, "kinetic_energy": "Sn 74%, Cl 26%"}, {"frequency_cm-1": 63, "symmetry": "B1u", "relative_intensity": null, "raman_active": false, "kinetic_energy": "Cl 99%"}, {"frequency_cm-1": 74, "symmetry": "Eg", "relative_intensity": null, "raman_active": true, "kinetic_energy": "Rb 54%, Sn 24%, Cl 23%"}, {"frequency_cm-1": 74, "symmetry": "A1u", "relative_intensity": null, "raman_active": false, "kinetic_energy": "Cl 100%"}, {"frequency_cm-1": 83, "symmetry": "A2u (∥ c)", "relative_intensity": 5, "raman_active": false, "kinetic_energy": "Rb 82%"}, {"frequency_cm-1": 90, "symmetry": "Eu (⊥ c)", "relative_intensity": 33, "raman_active": false, "kinetic_energy": "Rb 44%, Cl 41%, Sn 15%"}, {"frequency_cm-1": 92, "symmetry": "B2g", "relative_intensity": null, "raman_active": true, "kinetic_energy": "Sn 75%, Cl 25%"}, {"frequency_cm-1": 103, "symmetry": "A2g", "relative_intensity": null, "raman_active": false, "kinetic_energy": "Sn 38%, Rb 33%, Cl 30%"}, {"frequency_cm-1": 110, "symmetry": "A2u (∥ c)", "relative_intensity": 4, "raman_active": false, "kinetic_energy": "Cl 95%"}, {"frequency_cm-1": 110, "symmetry": "Eg", "relative_intensity": null, "raman_active": true, "kinetic_energy": "Cl 86%"}, {"frequency_cm-1": 114, "symmetry": "Eu (⊥ c)", "relative_intensity": 10, "raman_active": false, "kinetic_energy": "Cl 91%"}, {"frequency_cm-1": 119, "symmetry": "B2u", "relative_intensity": null, "raman_active": false, "kinetic_energy": "Cl 100%"}, {"frequency_cm-1": 119, "symmetry": "A1g", "relative_intensity": null, "raman_active": true, "kinetic_energy": "Cl 82%, Sn 18%"}, {"frequency_cm-1": 121, "symmetry": "Eg", "relative_intensity": null, "raman_active": true, "kinetic_energy": "Cl 98%"}, {"frequency_cm-1": 123, "symmetry": "B1g", "relative_intensity": null, "raman_active": true, "kinetic_energy": "Cl 99%"}, {"frequency_cm-1": 132, "symmetry": "A2u (∥ c)", "relative_intensity": 4, "raman_active": false, "kinetic_energy": "Cl 88%"}, {"frequency_cm-1": 133, "symmetry": "B2g", "relative_intensity": null, "raman_active": true, "kinetic_energy": "Cl 100%"}, {"frequency_cm-1": 138, "symmetry": "A2g", "relative_intensity": null, "raman_active": false, "kinetic_energy": "Cl 55%, Sn 45%"}, {"frequency_cm-1": 141, "symmetry": "Eu (⊥ c)", "relative_intensity": 2, "raman_active": false, "kinetic_energy": "Cl 91%", "motion": "stretches Sn–Cl"}, {"frequency_cm-1": 164, "symmetry": "A1u", "relative_intensity": null, "raman_active": false, "kinetic_energy": "Cl 100%"}, {"frequency_cm-1": 179, "symmetry": "Eu (⊥ c)", "relative_intensity": 4, "raman_active": false, "kinetic_energy": "Cl 95%", "motion": "stretches Sn–Cl"}, {"frequency_cm-1": 196, "symmetry": "B1u", "relative_intensity": null, "raman_active": false, "kinetic_energy": "Cl 91%", "motion": "stretches Sn–Cl"}, {"frequency_cm-1": 209, "symmetry": "Eg", "relative_intensity": null, "raman_active": true, "kinetic_energy": "Cl 81%, Sn 18%", "motion": "stretches Sn–Cl"}, {"frequency_cm-1": 226, "symmetry": "Eu (⊥ c)", "relative_intensity": 27, "raman_active": false, "kinetic_energy": "Cl 89%", "motion": "stretches Sn–Cl"}, {"frequency_cm-1": 226, "symmetry": "A1g", "relative_intensity": null, "raman_active": true, "kinetic_energy": "Cl 92%", "motion": "stretches Sn–Cl"}, {"frequency_cm-1": 229, "symmetry": "A2u (∥ c)", "relative_intensity": 26, "raman_active": false, "kinetic_energy": "Cl 73%, Sn 26%", "motion": "stretches Sn–Cl"}, {"frequency_cm-1": 256, "symmetry": "B2g", "relative_intensity": null, "raman_active": true, "kinetic_energy": "Cl 75%, Sn 25%", "motion": "stretches Sn–Cl"}]}, "structure": {"cell": {"a": 7.99, "c": 14.056}, "sites": [["Rb", "4a", 0, 0, 0.25], ["Sn", "8h", 0.1751, 0.6751, 0], ["Cl", "4c", 0, 0, 0], ["Cl", "16l", 0.1669, 0.6669, 0.3665]], "relaxed_in": "r²SCAN+rVV10", "starting_structure": "a calculated one from the Materials Cloud three-dimensional crystals database, as copied in the data set Massive Atomic Diversity"}, "ground_state": {"method": "r²SCAN+rVV10", "program": "dft", "energy_above_hull_meV_per_atom": 0, "magnetic_order": "none"}, "notes_on_the_results": {"notes": ["The mode at 14i cm⁻¹ would give the strongest line if its frequency were real.", "The Born charges, as means over directions and each element's atoms, are 1.32 for Rb, 3.23 for Sn and −1.55 for Cl. A line's dipole needn't follow from the mean Born charges, since their principal values run from 2.15 to 3.87 for Sn and from −2.78 to −0.52 for Cl.", "The lowest vibration at Γ, at 14i cm⁻¹, is too near zero to tell whether the crystal would distort."]}, "run_times": {"this_property": ["r²SCAN+rVV10 finite-difference Γ-point phonons with their ground state (16 atoms, 3×3×3 k-mesh): 37 s on 16 vCPUs (AMD EPYC).", "r²SCAN DFPT permittivity and Born charges with their ground state (16 atoms, 3×3×3 k-mesh, further k-points of its own for the field's response): 33 s on 16 vCPUs (AMD EPYC).", "Together these used 19 vCPU-minutes."]}}